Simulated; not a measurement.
{"formula": "SrSn3", "space_group": "P4mm", "property": "Bader charges", "method": {"name": "r²SCAN, with Bader's analysis of the density", "program": "our DFT code", "known_error": "In our tests on over 100 crystals, our DFT code's and VASP's mean charges of an element differed by 0.01 e in the median, and by about 0.3 e at most, in perchlorates, where our DFT code's match a calculation with all the electrons."}, "notes": ["Sites are numbered by element in the order of the structure's list, and are given only where an element's atoms differ by 0.05 e or more.", "A Bader charge is not an oxidation state: in a salt it's usually smaller, and in an alloy it also counts how the atoms share the space.", "Our own script averages the atoms' charges, and gives any maximum of the density on a bond between two like atoms of a non-metal or metalloid to those atoms.", "Electrons between the atoms, as in an electride, count as an atom's unless the density has a maximum there.", "The values leave out spin–orbit coupling.", "The remaining notes are on the crystal's structure and ground state.", "r²SCAN puts grey tin, the reference for Sn, about 0.1 eV per atom too far below white tin, the metal (against the real difference in Mehl et al., arXiv:2010.07168). So a metal's formation energy can be about 0.1 eV too high for each Sn atom, as our fit to measured intermetallics also finds, with a wide scatter. That changes its energy above the hull only where elemental Sn is a competing phase."], "values": {"mean_charges_e": {"Sr": 1.34, "Sn": -0.45}, "charges_of_unlike_sites_e": {"Sn1": -0.55, "Sn2": -0.39}, "mean_basin_volumes_Å3": {"Sr": 20.1, "Sn": 33.4}}, "structure": {"cell": {"a": 4.749, "c": 5.327}, "sites": [["Sr", "1a", 0, 0, 0], ["Sn", "1b", 0.5, 0.5, 0.1466], ["Sn", "2c", 0.5, 0, 0.5197]], "relaxed_in": "r²SCAN", "starting_structure": "a calculated one from the Open Quantum Materials Database"}, "ground_state": {"method": "r²SCAN", "program": "our DFT code", "energy_above_hull_meV_per_atom": 53, "magnetic_order": "none"}, "run_times": {"this_property": ["Our DFT code, r²SCAN single point with Bader charges (4 atoms, 1,764 k-points): 32 s on 4 vCPUs (Intel Xeon)."]}}